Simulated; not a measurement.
{"step": "C2H5* → CH3* + CH2*", "face": "NiAl(100)", "about": "Part of a network of reactions for the thermal atomic layer deposition of NiAl on itself. The slab was cut from the crystal at rev-vdW-DF2's lattice (a = 2.881 Å), and is 8.6 Å thick, with its lowest 57% of atoms held and Al outermost. In rev-vdW-DF2 its surface energy is 26% above that of the lowest face that was tried, (110), at chemical potentials midway between those of the film's equilibria with its two neighbouring solids. In rev-vdW-DF2's tests of this slab with Cl, CO and an adatom, a finer k-mesh than the energies' moved an energy of adsorption by up to 0.02 eV (1.4%), a wider cell (where the site was the same) by 0.007 eV (0.4%), and more held layers by 0.03 eV (1.9%), where the percentages are of those energies' mean size.", "method": "Plane-wave PAW DFT in our DFT code. rev-vdW-DF2 made the structures and vibrations, from starts that learned potentials proposed, and r²SCAN+rVV10, optB88-vdW and RPBE are single points on those structures. optB88-vdW is close kin to rev-vdW-DF2, so their agreement shows little, and RPBE has no dispersion, so it binds large fragments too weakly. A star marks what is adsorbed. Each fragment is alone in its cell on a clean face, where a film that grows is crowded and rough. Energies are electronic, with no zero-point energy unless they say so. The slab is Al48Ni36, with its lowest 48 atoms held, in a cell of 1.00 nm² by 25 Å, with a dipole correction. Its k-mesh is 2×2 shifted for structures and 3×3 shifted for energies, which are extrapolated from a Gaussian smearing of 0.2 eV. Each energy had a search for lower electronic states. rev-vdW-DF2's also tested for a magnet, and the other methods have spin only where it found one. Wavenumbers are with the slab held still, so by the reduced mass the stretch of a bond to one of its atoms is too low, by up to about half where that atom is much the lighter. Reactants and products are each at their lowest found, and apart, from runs that aren't among those timed here. Atoms count as bonded within 1.22 times the sum of their covalent radii plus 0.1 Å, and hollows of different stacking aren't told apart.", "search": "The learned potential PET-MAD began 18 scans and 40 guesses with the bonds half made, and refined the lowest, which it also tried at 24 other places. Another learned potential climbed from 32 copies of the lowest tops. DFT tried 2 of the lowest paths, and a lower one may exist. Moves between sites and conformers are taken to be faster than the step. One calculator jumped between all these structures, which is the likely cause of any warning on its trajectory's energy.", "known_errors": ["Against 15 barriers of small molecules on Ru, Rh, Ir and NiAl, derived from measurements (three are those of functionals that match molecular beams, one of them RPBE), the mean absolute error was 0.41 eV (46% of the mean size) in rev-vdW-DF2, 0.50 (55%) in r²SCAN+rVV10, 0.35 (39%) in optB88-vdW and 0.16 (18%) in RPBE. On average rev-vdW-DF2 put the 7 from the gas 0.56 eV (77%) too low, the 5 splittings on the surface 0.29 eV (31%) too low and the 3 recombinations 0.28 eV (22%) too high. In rev-vdW-DF2, 29 differences between them of over 0.2 eV (0.87 on average) were 58% off, and 86% had the right sign. So rev-vdW-DF2 missed our pass mark (0.2 eV and 25%, with differences under 50% off and 85% right in sign). RPBE met it. Trends between faces are barely tested. No measured case had a halogen, a precursor or a large ligand, or was on Mo or a silicide.", "A random 162 steps were searched again on PET-MAD alone, about three times as hard and from another seed. In rev-vdW-DF2 its top was over 0.1 eV lower (about 14% of a typical barrier) in 24, and that much higher in 11. Only 10 of the lower ones were converged saddles that lead to the products, and those were at most 0.5 eV lower.", "As a test of the program alone, VASP made r²SCAN+rVV10 single points on the same structures for 1099 steps of smaller fragments without spin. Its barriers differed from our DFT code's by a mean 0.004 eV (0.6% of their mean size), and by at most 0.03."], "outcome": "The top is a saddle that was converged on DFT's forces, with a negative curvature along its mode. DFT relaxations from its two sides gave the structures before and after it. Those could stop at 0.05 eV/Å, so either may be a shelf and no true minimum.", "top_above_the_reactants_eV": {"rev-vdW-DF2": 1.72, "r²SCAN+rVV10": 1.81, "optB88-vdW": 1.72, "RPBE": 1.86, "range": "0.14 eV, 8% of their mean size (0.09 eV without RPBE)"}, "reaction_energy_eV": {"rev-vdW-DF2": -0.59, "r²SCAN+rVV10": -0.64, "optB88-vdW": -0.67, "RPBE": -0.54, "range": "0.13 eV, 21% of their mean size (0.08 eV without RPBE)", "signs": "agree"}, "rates": {"about": "By transition-state theory, at kT/h over the highest in free energy of the top and the two sides, with no tunnelling, diffusion or count of equivalent paths. Where two fragments meet, a constant is per site, and is to be multiplied by both coverages. The adsorbate's atoms vibrate harmonically on a rigid slab, with imaginary modes and those under 50 cm⁻¹ raised to that, which understates the entropy of what is loosely bound.", "°C": [200, 300, 400], "forward": {"rev-vdW-DF2_zero_point_change_to_the_top_eV": -0.12, "rev-vdW-DF2_prefactor_over_the_top_at_300_°C_per_s": "4.2e+12", "log10_rate_constant_per_s": {"rev-vdW-DF2": [-4.5, -1.4, 0.7], "r²SCAN+rVV10": [-5.5, -2.2, 0.1], "optB88-vdW": [-4.5, -1.4, 0.7], "RPBE": [-5.9, -2.6, -0.3], "range": [1.4, 1.2, 1.0], "range_without_RPBE": [1.0, 0.8, 0.6]}}, "backward": {"rev-vdW-DF2_zero_point_change_to_the_top_eV": -0.02, "rev-vdW-DF2_prefactor_over_the_top_at_300_°C_per_s": "4.3e+12", "log10_rate_constant_per_s": {"rev-vdW-DF2": [-11.9, -7.6, -4.6], "r²SCAN+rVV10": [-13.3, -8.8, -5.6], "optB88-vdW": [-12.7, -8.3, -5.1], "RPBE": [-12.8, -8.4, -5.2], "range": [1.4, 1.2, 1.0], "range_without_RPBE": [1.4, 1.2, 1.0]}}}, "in_rev-vdW-DF2": {"apart": {"C2H5*": "C to 1 Al", "CH2*": "C to 2 Al", "CH3*": "C to 1 Al"}, "along_the_path": {"before": {"eV_against_the_top_on_the_structures_mesh": -1.74, "parting_C1–C4_Å": 1.53, "bonded": "C to 1 Al"}, "top": {"eV_against_the_top_on_the_structures_mesh": 0.0, "parting_C1–C4_Å": 2.16, "bonded": "C to 2 Al; C to 1 Al"}, "after": {"eV_against_the_top_on_the_structures_mesh": -2.2, "parting_C1–C4_Å": 4.34, "bonded": "C to 2 Al; C to 1 Al"}}, "at_the_top": {"bonds_to_the_slab_Å": {"C1–Al(s)": [2.0, 2.34], "C4–Al(s)": [2.15]}, "own_bonds_Å": {"C1–H2": 1.1, "C1–H3": 1.1, "C4–H5": 1.09, "C4–H6": 1.09, "C4–H7": 1.12}, "bader_charge_e": -1.25, "bader_charges_e": {"C1": -0.87, "H2": 0.02, "H3": 0.02, "C4": -0.48, "H5": 0.03, "H6": 0.03, "H7": -0.01}, "work_function_eV": {"clean": 4.22, "with_it": 3.96}, "largest_move_of_a_slab_atom_Å": 0.29, "wavenumbers_cm-1": "519i 72 138 153 160 314 419 560 690 735 858 955 1149 1308 1331 1383 2616 2968 3018 3054 3097", "structure_Å": "C1 0.00 0.00 1.81; H2 -0.81 0.39 2.44; H3 0.70 -0.60 2.40; C4 1.14 1.77 2.30; H5 0.32 2.22 2.86; H6 1.82 1.19 2.93; H7 1.75 2.62 1.88; Al(s) -0.56 -0.81 0.07; Al(s) 0.93 1.41 0.19"}}, "run_times": ["a search for a fragment's poses with the learned potential PET-MAD (91 atoms): 305 s on 16 vCPUs (Intel Xeon).", "a search for a step's saddles with the learned potential PET-MAD (91 atoms): 784 s on 16 vCPUs (AMD EPYC).", "rev-vdW-DF2 search for a saddle and its ends in our DFT code, with the learned potential PET-MAD choosing the steps (91 atoms): 1,160 s on 16 vCPUs (Intel Xeon).", "rev-vdW-DF2 relaxation of a slab in our DFT code (84 atoms): 53 s on 16 vCPUs (Intel Xeon).", "rev-vdW-DF2 single point on a slab in our DFT code, with a search for lower electronic states, 3 runs (84 to 91 atoms): 25 to 516 s each on 16 vCPUs (AMD EPYC, Intel Xeon).", "r²SCAN+rVV10 single point on a slab in our DFT code, with a search for lower electronic states, 2 runs (84 to 91 atoms): 105 to 214 s each on 16 vCPUs (AMD EPYC, Intel Xeon).", "optB88-vdW single point on a slab in our DFT code, with a search for lower electronic states, 2 runs (84 to 91 atoms): 37 to 47 s each on 16 vCPUs (AMD EPYC).", "RPBE single point on a slab in our DFT code, with a search for lower electronic states, 2 runs (84 to 91 atoms): 34 to 58 s each on 16 vCPUs (AMD EPYC, Intel Xeon).", "searches for saddles and their ends with a learned potential, and not DFT (91 atoms): 19 s on one shared H100.", "rev-vdW-DF2 force constants of an adsorbate by finite differences in our DFT code, 2 runs (91 atoms): 373 to 667 s each on 16 vCPUs (AMD EPYC, Intel Xeon)."]}